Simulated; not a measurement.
{"material": "amorphous Si₂₈Te₇₂", "nominal_atomic_percent": {"Si": 28.0, "Te": 72.0}, "how_its_cells_were_made": "A learned potential (a NEP) cooled 6 melts of about 100 atoms (starting temperature 1200 K) at 0.7 K/ps, under 0.3 GPa, and another, PET-MAD, annealed them. VASP, in r²SCAN+rVV10 without spin, then relaxed each glass's atoms and volume at 0 K. The melts were cooled under a load, which was chosen to bring six trial glasses near their measured densities. So fast a quench leaves more disorder than a real glass has, and the composition may really crystallise or unmix.", "cell": "Number 6 of 6. One cell's values scatter about the glass's.", "atoms_in_the_cell": {"Si": 28, "Te": 72}, "structure": {"method": "A learned potential's quench, last relaxed in r²SCAN+rVV10 by our DFT code.", "cubic_cell_side_angstrom": 15.317, "positions_angstrom": {"Si": [[14.35, 13.47, 8.72], [7.29, 0.65, 7.1], [13.21, 4.47, 12.86], [8.1, 1.42, 0.18], [5.79, 14.09, 13.51], [9.0, 13.89, 4.42], [2.08, 15.16, 4.81], [10.34, 14.25, 1.58], [1.91, 14.54, 1.4], [4.92, 0.5, 7.03], [1.38, 5.49, 11.59], [0.11, 0.64, 3.75], [1.96, 7.79, 1.04], [6.43, 2.19, 12.31], [14.9, 3.03, 13.72], [11.62, 5.94, 5.21], [6.81, 6.46, 3.9], [13.49, 14.75, 11.95], [3.97, 3.45, 9.51], [10.05, 8.69, 10.53], [14.91, 11.62, 10.12], [14.03, 3.97, 4.65], [0.58, 2.36, 2.25], [1.97, 13.86, 6.75], [9.1, 8.37, 14.2], [7.77, 11.2, 12.23], [4.74, 8.2, 6.27], [2.43, 8.89, 9.63]], "Te": [[9.98, 12.23, 11.54], [11.54, 13.19, 14.94], [8.07, 10.67, 14.67], [2.32, 13.35, 14.53], [6.24, 1.44, 1.84], [5.22, 4.61, 7.62], [3.49, 1.85, 5.44], [5.77, 12.54, 11.49], [4.46, 9.47, 4.09], [4.62, 5.19, 3.59], [1.89, 4.09, 13.68], [1.96, 11.09, 10.81], [7.46, 8.91, 10.91], [14.81, 14.17, 2.07], [1.52, 9.62, 14.72], [8.21, 14.72, 13.85], [13.93, 2.7, 0.74], [1.92, 8.53, 3.47], [0.95, 15.09, 8.71], [3.15, 6.22, 6.54], [13.72, 1.54, 5.34], [15.03, 6.62, 1.38], [4.45, 0.86, 13.18], [8.02, 2.59, 8.58], [11.19, 8.53, 12.76], [0.16, 1.0, 12.26], [1.03, 4.4, 3.68], [4.3, 0.95, 9.45], [12.99, 10.42, 1.86], [12.29, 4.87, 3.02], [4.42, 13.34, 6.98], [9.92, 4.78, 10.96], [12.37, 14.68, 9.68], [10.25, 10.83, 9.18], [11.44, 13.56, 3.72], [5.31, 4.29, 11.51], [8.17, 0.96, 10.85], [3.35, 13.61, 3.25], [14.19, 12.36, 12.47], [12.15, 3.18, 10.9], [7.97, 13.44, 2.12], [13.84, 8.57, 15.18], [7.13, 7.43, 6.25], [0.53, 8.05, 8.21], [4.85, 12.72, 0.1], [13.58, 5.36, 6.7], [9.61, 4.68, 6.05], [4.42, 9.55, 14.92], [11.5, 4.97, 14.54], [11.76, 0.31, 13.57], [8.04, 12.27, 6.05], [4.0, 6.78, 15.24], [13.74, 12.64, 6.44], [8.48, 4.59, 3.56], [8.02, 3.4, 13.93], [0.97, 11.57, 6.46], [10.36, 6.72, 9.01], [8.75, 0.97, 5.08], [8.11, 13.9, 8.33], [9.55, 7.22, 1.05], [4.37, 9.78, 8.23], [7.22, 8.35, 2.25], [10.98, 8.37, 5.17], [7.34, 7.06, 12.95], [5.66, 4.18, 1.21], [13.44, 9.26, 4.24], [14.39, 6.49, 11.82], [13.74, 9.48, 9.4], [3.2, 7.29, 11.46], [2.62, 1.66, 1.05], [1.5, 4.0, 9.52], [10.34, 1.45, 1.36]]}}, "density": {"method": "The volume that VASP's r²SCAN+rVV10 gave after the learned potential's quench.", "known_error": "It was about 4% under the measured density in 32 chalcogenide glasses and films.", "g_per_cm3": 4.61}, "thermal_conductivity": {"method": "Calculated by the harmonic theory of Allen and Feldman, in r²SCAN+rVV10 without spin, by our plane-wave PAW DFT code. That relaxed the cell's atoms again at its volume, to 0.003 eV/Å, and found its force constants by perturbation theory, at 300 eV and Γ. They were interpolated to 4×4×4 wavevectors, with the long-ranged forces of the Born charges. A mode's diffusivity sums its couplings to the others by the heat flux, and we gave that sum's delta function a Gaussian's standard deviation of 0.31 meV, which is four spacings of the lower half of the modes. The modes have Bose–Einstein statistics, and the structure is frozen at every temperature. Anharmonicity, the long free paths of sound waves, any electrons' heat and a film's interfaces are left out.", "known_error": "It usually reads low, and it failed its check on changes. For about 35 chalcogenide glasses and films at room temperature, it gave a median of about 0.75 of the measured value, and 0.6 to 1.15 for eight in ten. Most bulk selenides read about 0.7, as did Ge₂Sb₂Te₅, the best-measured film, while one laboratory's films and two Te-rich glasses mostly read high. It followed the changes among bulk Ge–Ga–Se glasses, but among like tellurides it did worse than assuming none. Other temperatures are unchecked, and many such glasses soften or crystallise below 600 K.", "at_300_k_w_per_m_k": 0.108, "along_x_y_and_z_at_300_k_w_per_m_k": [0.102, 0.103, 0.119], "by_temperature_w_per_m_k": {"100 K": 0.0969, "150 K": 0.102, "200 K": 0.105, "250 K": 0.107, "300 K": 0.108, "400 K": 0.109, "500 K": 0.11, "600 K": 0.11}}, "dielectric_response": {"method": "Perturbation theory in r²SCAN+rVV10 by our DFT code, on one shifted k-point, with the ions' part from the harmonic modes at Γ. One soft mode can dominate that part in a cell.", "known_error": "These weren't checked against measurements, and defect levels in a quenched cell's gap can inflate them. In 99 chalcogenide cells the electronic constant was a median 6% above that of a method in VASP, and the static one 9%. In this cell, the program warned that the k-points may be too few for this response.", "electronic_dielectric_constant": 9.47, "static_dielectric_constant": 12.8, "mean_born_charges_e": {"Si": 1.8, "Te": -0.7}}, "run_times": ["r²SCAN+rVV10 relaxation, perturbation theory with a field and Allen–Feldman sums in our DFT code (100 atoms): 2,351 s on 16 vCPUs (AMD EPYC)."]}